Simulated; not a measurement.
{"material": "amorphous Ti₀.₇Si₀.₃O₂ on 4H-SiC", "family": "amorphous insulators on GaN and silicon carbide", "design": {"channel": "4H-SiC", "host": "Ti", "guest": "Si", "share": 0.3, "nitrogen": 0}, "what": "one periodic stack of amorphous Ti₀.₇Si₀.₃O₂ and 4H-SiC(0001), with two interfaces", "formula": "Ti23C120H24O78Si130", "method": "Quenched from the melt with the learned potential PET-MAD, and partly relaxed in r²SCAN with the channel's inner planes held. The barriers use this stack's line-up, HSE06 edges for the channel, and dielectric-dependent PBE0 edges for the vibrating glass. The channel is two mirrored halves, whose backs are capped with hydrogen and face each other across a gap.", "check_against_measurements": {"summary": "Barriers for holes were compared with 18 photoemission values from three groups, mostly of simple oxides on GaN. A change of insulator within one group's values was 0.63 eV off, against 1.03 eV for predicting no change, but among the metal oxides alone it was hardly better than predicting no change. Barriers for electrons failed the same check (1.6 eV off, no better than no change), and oxynitrides, the interface's own dipole and the other properties are unchecked.", "properties": {"barrier for holes": {"bar": "missed, with an error in a change of 0.63 eV, where 0.5 was allowed and predicting no change gives 1.03", "least_change_taken_as_resolved": "0.65 eV"}}, "failed": {"barrier for electrons": "an error in a change of 1.63 eV, against a bar of 0.50 and 1.60 for predicting no change"}}, "known_limit": "Against 12 measured cases on GaN and SiC, ten of this method's conduction edges were within about 0.8 eV, as often high as low. MgO's was about 3 eV too low, and that of an oxide of Al and Ti 1.5 eV too high. So a change in the barrier for electrons between insulators was no better than predicting none.", "caveats": ["By our own rule, a cell is partly crystallised if its cations' strongest Bragg peak is over half a perfect crystal's. Glassy ones have 0.15 to 0.4 of it, and some lie between.", "The hybrid's gaps of these glasses can miss those of real films by about 2 eV either way. Silica's is 9.9 eV against a measured 8.9 (Afanas'ev and Stesmans, 2000), and MgO's barriers on GaN are 2.3 eV for holes and 0.1 for electrons, against a measured 1.2 and 2.8 (Supardan and colleagues, 2019)."], "quench_ps": 13.8, "partly_crystallised": false, "strongest_bragg_peak_of_the_cations": 0.239, "barriers_ev": {"electrons": 0.072, "holes": 2.698}, "r2scan_gap_at_one_k_point_ev": 1.747, "largest_force_left_ev_angstrom": 0.288, "structure_from_learned_potential": {"lattice_angstrom": [[9.228, 5.328, 0.0], [-9.228, 5.328, 0.0], [0.0, 0.0, 44.612]], "sites_fractional": [["Si", 1.0, 0.5022, 0.6154], ["Si", 0.1689, 0.8349, 0.6131], ["Si", 0.01, 0.0043, 0.6168], ["Si", 0.1731, 0.3422, 0.6156], ["Si", 0.3372, 0.6684, 0.6124], ["Si", 0.3375, 0.1688, 0.6135], ["Si", 0.4989, 0.5009, 0.6145], ["Si", 0.6719, 0.835, 0.6148], ["Si", 0.4998, 0.9973, 0.6148], ["Si", 0.6693, 0.3365, 0.6149], ["Si", 0.8344, 0.6676, 0.6141], ["Si", 0.837, 0.1696, 0.6156], ["C", 0.1675, 0.6672, 0.6003], ["C", 0.3357, 0.001, 0.5995], ["C", 0.1705, 0.1716, 0.6012], ["C", 0.3362, 0.5029, 0.5989], ["C", 0.5053, 0.8354, 0.5998], ["C", 0.5031, 0.3355, 0.6007], ["C", 0.6682, 0.6672, 0.6006], ["C", 0.8402, 0.0032, 0.602], ["C", 0.6676, 0.1672, 0.6018], ["C", 0.8348, 0.5015, 0.5999], ["C", 0.0016, 0.8353, 0.6008], ["C", 0.0022, 0.3364, 0.6014], ["Si", 0.1662, 0.6663, 0.5578], ["Si", 0.3338, 0.0001, 0.5576], ["Si", 0.1669, 0.1675, 0.5585], ["Si", 0.3337, 0.5002, 0.5575], ["Si", 0.5013, 0.8338, 0.5578], ["Si", 0.5006, 0.3339, 0.5581], ["Si", 0.6666, 0.6666, 0.5581], ["Si", 0.8351, 0.0008, 0.5588], ["Si", 0.6667, 0.1667, 0.5586], ["Si", 0.8335, 0.5001, 0.5579], ["Si", 0.0, 0.8339, 0.5581], ["Si", 0.0004, 0.3339, 0.5586], ["C", 0.1667, 0.5, 0.5439], ["C", 0.3333, 0.8333, 0.5439], ["C", 0.1667, 1.0, 0.5439], ["C", 0.3333, 0.3333, 0.5439], ["C", 0.5, 0.6667, 0.5439], ["C", 0.5, 0.1667, 0.5439], ["C", 0.6667, 0.5, 0.5439], ["C", 0.8333, 0.8333, 0.5439], ["C", 0.6667, 1.0, 0.5439], ["C", 0.8333, 0.3333, 0.5439], ["C", 0.0, 0.6667, 0.5439], ["C", 0.0, 0.1667, 0.5439], ["Si", 0.1667, 0.5, 0.5014], ["Si", 0.3333, 0.8333, 0.5014], ["Si", 0.1667, 1.0, 0.5014], ["Si", 0.3333, 0.3333, 0.5014], ["Si", 0.5, 0.6667, 0.5014], ["Si", 0.5, 0.1667, 0.5014], ["Si", 0.6667, 0.5, 0.5014], ["Si", 0.8333, 0.8333, 0.5014], ["Si", 0.6667, 1.0, 0.5014], ["Si", 0.8333, 0.3333, 0.5014], ["Si", 0.0, 0.6667, 0.5014], ["Si", 0.0, 0.1667, 0.5014], ["C", 0.1667, 0.6667, 0.4873], ["C", 0.3333, 0.0, 0.4873], ["C", 0.1667, 0.1667, 0.4873], ["C", 0.3333, 0.5, 0.4873], ["C", 0.5, 0.8333, 0.4873], ["C", 0.5, 0.3333, 0.4873], ["C", 0.6667, 0.6667, 0.4873], ["C", 0.8333, 0.0, 0.4873], ["C", 0.6667, 0.1667, 0.4873], ["C", 0.8333, 0.5, 0.4873], ["C", 0.0, 0.8333, 0.4873], ["C", 0.0, 0.3333, 0.4873], ["Si", 0.1667, 0.6667, 0.445], ["Si", 0.3333, 0.0, 0.445], ["Si", 0.1667, 0.1667, 0.445], ["Si", 0.3333, 0.5, 0.445], ["Si", 0.5, 0.8333, 0.445], ["Si", 0.5, 0.3333, 0.445], ["Si", 0.6667, 0.6667, 0.445], ["Si", 0.8333, 0.0, 0.445], ["Si", 0.6667, 0.1667, 0.445], ["Si", 0.8333, 0.5, 0.445], ["Si", 0.0, 0.8333, 0.445], ["Si", 0.0, 0.3333, 0.445], ["C", 1.0, 0.5, 0.431], ["C", 0.1667, 0.8333, 0.431], ["C", 0.0, 0.0, 0.431], ["C", 0.1667, 0.3333, 0.431], ["C", 0.3333, 0.6667, 0.431], ["C", 0.3333, 0.1667, 0.431], ["C", 0.5, 0.5, 0.431], ["C", 0.6667, 0.8333, 0.431], ["C", 0.5, 1.0, 0.431], ["C", 0.6667, 0.3333, 0.431], ["C", 0.8333, 0.6667, 0.431], ["C", 0.8333, 0.1667, 0.431], ["Si", 1.0, 0.5, 0.3885], ["Si", 0.1667, 0.8333, 0.3885], ["Si", 0.0, 0.0, 0.3885], ["Si", 0.1667, 0.3333, 0.3885], ["Si", 0.3333, 0.6667, 0.3885], ["Si", 0.3333, 0.1667, 0.3885], ["Si", 0.5, 0.5, 0.3885], ["Si", 0.6667, 0.8333, 0.3885], ["Si", 0.5, 1.0, 0.3885], ["Si", 0.6667, 0.3333, 0.3885], ["Si", 0.8333, 0.6667, 0.3885], ["Si", 0.8333, 0.1667, 0.3885], ["C", 0.1667, 0.6667, 0.3744], ["C", 0.3333, 0.0, 0.3744], ["C", 0.1667, 0.1667, 0.3744], ["C", 0.3333, 0.5, 0.3744], ["C", 0.5, 0.8333, 0.3744], ["C", 0.5, 0.3333, 0.3744], ["C", 0.6667, 0.6667, 0.3744], ["C", 0.8333, 0.0, 0.3744], ["C", 0.6667, 0.1667, 0.3744], ["C", 0.8333, 0.5, 0.3744], ["C", 0.0, 0.8333, 0.3744], ["C", 0.0, 0.3333, 0.3744], ["H", 0.1667, 0.6667, 0.3504], ["H", 0.3333, 0.0, 0.3504], ["H", 0.1667, 0.1667, 0.3504], ["H", 0.3333, 0.5, 0.3504], ["H", 0.5, 0.8333, 0.3504], ["H", 0.5, 0.3333, 0.3504], ["H", 0.6667, 0.6667, 0.3504], ["H", 0.8333, 0.0, 0.3504], ["H", 0.6667, 0.1667, 0.3504], ["H", 0.8333, 0.5, 0.3504], ["H", 0.0, 0.8333, 0.3504], ["H", 0.0, 0.3333, 0.3504], ["Si", 0.9992, 0.5028, 0.9994], ["Si", 0.1675, 0.8345, 0.9997], ["Si", 0.9967, 0.0015, 0.0002], ["Si", 0.157, 0.333, 0.0003], ["Si", 0.3311, 0.6723, 0.9987], ["Si", 0.3279, 0.167, 0.0004], ["Si", 0.4938, 0.5006, 0.0014], ["Si", 0.6657, 0.8395, 0.0006], ["Si", 0.4986, 0.0058, 0.0015], ["Si", 0.6634, 0.343, 0.9983], ["Si", 0.8328, 0.6696, 0.9999], ["Si", 0.8288, 0.1711, 0.0002], ["C", 0.1644, 0.6674, 0.0141], ["C", 0.331, 0.002, 0.0147], ["C", 0.1623, 0.1681, 0.014], ["C", 0.3273, 0.5024, 0.0133], ["C", 0.4988, 0.8371, 0.0142], ["C", 0.4959, 0.3341, 0.0144], ["C", 0.6655, 0.67, 0.0138], ["C", 0.8322, 0.0054, 0.0144], ["C", 0.6641, 0.1741, 0.0135], ["C", 0.8327, 0.504, 0.0133], ["C", 0.9995, 0.8352, 0.0136], ["C", 0.994, 0.336, 0.0149], ["Si", 0.1662, 0.6664, 0.0562], ["Si", 0.3329, 0.0002, 0.0566], ["Si", 0.1658, 0.1668, 0.0564], ["Si", 0.3319, 0.5006, 0.056], ["Si", 0.4996, 0.8337, 0.0564], ["Si", 0.4995, 0.333, 0.0564], ["Si", 0.6668, 0.6674, 0.0563], ["Si", 0.8334, 0.0013, 0.0565], ["Si", 0.6664, 0.1685, 0.0562], ["Si", 0.8334, 0.5007, 0.0561], ["Si", 1.0, 0.8334, 0.0562], ["Si", 0.9989, 0.3339, 0.0566], ["C", 0.1667, 0.5, 0.0704], ["C", 0.3333, 0.8333, 0.0704], ["C", 0.1667, 1.0, 0.0704], ["C", 0.3333, 0.3333, 0.0704], ["C", 0.5, 0.6667, 0.0704], ["C", 0.5, 0.1667, 0.0704], ["C", 0.6667, 0.5, 0.0704], ["C", 0.8333, 0.8333, 0.0704], ["C", 0.6667, 1.0, 0.0704], ["C", 0.8333, 0.3333, 0.0704], ["C", 0.0, 0.6667, 0.0704], ["C", 0.0, 0.1667, 0.0704], ["Si", 0.1667, 0.5, 0.1129], ["Si", 0.3333, 0.8333, 0.1129], ["Si", 0.1667, 1.0, 0.1129], ["Si", 0.3333, 0.3333, 0.1129], ["Si", 0.5, 0.6667, 0.1129], ["Si", 0.5, 0.1667, 0.1129], ["Si", 0.6667, 0.5, 0.1129], ["Si", 0.8333, 0.8333, 0.1129], ["Si", 0.6667, 1.0, 0.1129], ["Si", 0.8333, 0.3333, 0.1129], ["Si", 0.0, 0.6667, 0.1129], ["Si", 0.0, 0.1667, 0.1129], ["C", 0.1667, 0.6667, 0.127], ["C", 0.3333, 0.0, 0.127], ["C", 0.1667, 0.1667, 0.127], ["C", 0.3333, 0.5, 0.127], ["C", 0.5, 0.8333, 0.127], ["C", 0.5, 0.3333, 0.127], ["C", 0.6667, 0.6667, 0.127], ["C", 0.8333, 0.0, 0.127], ["C", 0.6667, 0.1667, 0.127], ["C", 0.8333, 0.5, 0.127], ["C", 0.0, 0.8333, 0.127], ["C", 0.0, 0.3333, 0.127], ["Si", 0.1667, 0.6667, 0.1693], ["Si", 0.3333, 0.0, 0.1693], ["Si", 0.1667, 0.1667, 0.1693], ["Si", 0.3333, 0.5, 0.1693], ["Si", 0.5, 0.8333, 0.1693], ["Si", 0.5, 0.3333, 0.1693], ["Si", 0.6667, 0.6667, 0.1693], ["Si", 0.8333, 0.0, 0.1693], ["Si", 0.6667, 0.1667, 0.1693], ["Si", 0.8333, 0.5, 0.1693], ["Si", 0.0, 0.8333, 0.1693], ["Si", 0.0, 0.3333, 0.1693], ["C", 1.0, 0.5, 0.1833], ["C", 0.1667, 0.8333, 0.1833], ["C", 0.0, 0.0, 0.1833], ["C", 0.1667, 0.3333, 0.1833], ["C", 0.3333, 0.6667, 0.1833], ["C", 0.3333, 0.1667, 0.1833], ["C", 0.5, 0.5, 0.1833], ["C", 0.6667, 0.8333, 0.1833], ["C", 0.5, 1.0, 0.1833], ["C", 0.6667, 0.3333, 0.1833], ["C", 0.8333, 0.6667, 0.1833], ["C", 0.8333, 0.1667, 0.1833], ["Si", 1.0, 0.5, 0.2258], ["Si", 0.1667, 0.8333, 0.2258], ["Si", 0.0, 0.0, 0.2258], ["Si", 0.1667, 0.3333, 0.2258], ["Si", 0.3333, 0.6667, 0.2258], ["Si", 0.3333, 0.1667, 0.2258], ["Si", 0.5, 0.5, 0.2258], ["Si", 0.6667, 0.8333, 0.2258], ["Si", 0.5, 1.0, 0.2258], ["Si", 0.6667, 0.3333, 0.2258], ["Si", 0.8333, 0.6667, 0.2258], ["Si", 0.8333, 0.1667, 0.2258], ["C", 0.1667, 0.6667, 0.2399], ["C", 0.3333, 0.0, 0.2399], ["C", 0.1667, 0.1667, 0.2399], ["C", 0.3333, 0.5, 0.2399], ["C", 0.5, 0.8333, 0.2399], ["C", 0.5, 0.3333, 0.2399], ["C", 0.6667, 0.6667, 0.2399], ["C", 0.8333, 0.0, 0.2399], ["C", 0.6667, 0.1667, 0.2399], ["C", 0.8333, 0.5, 0.2399], ["C", 0.0, 0.8333, 0.2399], ["C", 0.0, 0.3333, 0.2399], ["H", 0.1667, 0.6667, 0.2639], ["H", 0.3333, 0.0, 0.2639], ["H", 0.1667, 0.1667, 0.2639], ["H", 0.3333, 0.5, 0.2639], ["H", 0.5, 0.8333, 0.2639], ["H", 0.5, 0.3333, 0.2639], ["H", 0.6667, 0.6667, 0.2639], ["H", 0.8333, 0.0, 0.2639], ["H", 0.6667, 0.1667, 0.2639], ["H", 0.8333, 0.5, 0.2639], ["H", 0.0, 0.8333, 0.2639], ["H", 0.0, 0.3333, 0.2639], ["Ti", 0.8989, 0.9664, 0.7356], ["O", 0.8324, 0.6582, 0.6513], ["O", 0.0951, 0.86, 0.7962], ["O", 0.1791, 0.8435, 0.6503], ["O", 0.2451, 0.8167, 0.856], ["Si", 0.7153, 0.8203, 0.8345], ["Ti", 0.5868, 0.4657, 0.9357], ["O", 0.1858, 0.8346, 0.9638], ["O", 0.8311, 0.1324, 0.9073], ["O", 0.0357, 0.9131, 0.7423], ["O", 0.6642, 0.3736, 0.9621], ["O", 0.5455, 0.0198, 0.859], ["Ti", 0.9873, 0.3207, 0.9373], ["O", 0.601, 0.1776, 0.9084], ["O", 0.7363, 0.8939, 0.7588], ["O", 0.8349, 0.8224, 0.8121], ["Ti", 0.8129, 0.1421, 0.6921], ["O", 0.6609, 0.964, 0.6988], ["O", 0.8109, 0.8433, 0.7042], ["O", 0.5294, 0.2808, 0.7379], ["O", 0.5916, 0.8303, 0.8146], ["O", 0.2524, 0.1561, 0.7098], ["O", 0.6819, 0.3544, 0.652], ["O", 0.4507, 0.3213, 0.9157], ["O", 0.176, 0.3879, 0.81], ["Ti", 0.2379, 0.6353, 0.74], ["O", 0.1929, 0.3734, 0.6513], ["O", 0.6147, 0.6516, 0.9201], ["O", 0.1184, 0.3172, 0.965], ["O", 0.7834, 0.9651, 0.8547], ["O", 0.294, 0.9469, 0.6988], ["Si", 0.0729, 0.7065, 0.8601], ["Ti", 0.1473, 0.3, 0.7357], ["Ti", 0.2069, 0.0355, 0.6758], ["O", 0.7817, 0.2605, 0.7153], ["Ti", 0.8587, 0.4035, 0.8188], ["O", 0.8082, 0.5156, 0.7129], ["Ti", 0.5357, 0.3492, 0.8248], ["O", 0.0512, 0.6735, 0.8964], ["O", 0.9703, 0.1451, 0.7121], ["Si", 0.0057, 0.8937, 0.821], ["O", 0.4811, 0.9724, 0.6512], ["Si", 0.4533, 0.0562, 0.7813], ["O", 0.0335, 0.2294, 0.8618], ["O", 0.3111, 0.1556, 0.9643], ["Si", 0.727, 0.684, 0.8926], ["O", 0.8341, 0.6756, 0.9617], ["O", 0.1611, 0.7462, 0.7526], ["Si", 0.1416, 0.8798, 0.7615], ["Si", 0.6638, 0.8171, 0.687], ["Si", 0.5918, 0.1813, 0.872], ["O", 0.5011, 0.0118, 0.9643], ["Ti", 0.0331, 0.2025, 0.8057], ["O", 0.7579, 0.5497, 0.9027], ["Ti", 0.8288, 0.509, 0.6712], ["O", 0.7255, 0.4591, 0.8264], ["O", 0.8763, 0.2242, 0.8183], ["O", 0.2705, 0.4184, 0.7078], ["O", 0.0731, 0.0664, 0.8229], ["Si", 0.1646, 0.2831, 0.8862], ["O", 0.3404, 0.1575, 0.6504], ["Ti", 0.3532, 0.527, 0.6742], ["O", 0.3378, 0.673, 0.6491], ["Ti", 0.4117, 0.8515, 0.8399], ["O", 0.9972, 0.4966, 0.962], ["Ti", 0.7349, 0.3668, 0.7394], ["O", 0.8389, 0.1749, 0.6523], ["O", 0.3375, 0.7004, 0.9627], ["O", 0.5198, 0.8961, 0.9177], ["O", 0.6698, 0.6893, 0.8593], ["O", 0.0084, 0.5607, 0.8387], ["Ti", 0.3318, 0.4895, 0.8338], ["O", 0.2644, 0.6768, 0.7013], ["O", 0.7593, 0.2763, 0.8594], ["O", 0.0022, 0.8066, 0.8513], ["O", 0.8177, 0.1756, 0.9631], ["O", 0.9764, 0.9788, 0.9635], ["O", 0.3695, 0.6656, 0.846], ["O", 0.0035, 0.1445, 0.7672], ["O", 0.4821, 0.4984, 0.6508], ["O", 0.4939, 0.2472, 0.8602], ["Ti", 0.8414, 0.1491, 0.8638], ["O", 0.0437, 0.007, 0.6533], ["Ti", 0.8217, 0.8331, 0.9439], ["O", 0.4157, 0.7181, 0.7588], ["O", 0.5187, 0.6734, 0.6955], ["Ti", 0.3045, 0.1367, 0.9237], ["O", 0.865, 0.8367, 0.9043], ["O", 0.4872, 0.4919, 0.9654], ["O", 0.3095, 0.9751, 0.9151], ["O", 0.8896, 0.3964, 0.9137], ["O", 0.685, 0.8364, 0.651], ["Si", 0.3556, 0.2042, 0.7392], ["Ti", 0.9212, 0.5613, 0.9246], ["O", 0.4993, 0.2026, 0.7989], ["O", 0.9829, 0.5082, 0.6524], ["O", 0.2913, 0.2858, 0.7586], ["Ti", 0.5724, 0.8726, 0.7735], ["O", 0.5797, 0.0485, 0.7632], ["O", 0.118, 0.4428, 0.7499], ["O", 0.6827, 0.856, 0.9639], ["O", 0.3097, 0.3866, 0.8676], ["O", 0.1283, 0.3755, 0.9099], ["O", 0.1631, 0.1479, 0.9029], ["Ti", 0.3517, 0.8591, 0.9401], ["O", 0.8238, 0.4039, 0.7772], ["Ti", 0.3243, 0.8357, 0.6737], ["Ti", 0.657, 0.0688, 0.9297], ["O", 0.312, 0.0391, 0.7594], ["O", 0.4749, 0.4743, 0.8155], ["O", 0.3917, 0.9113, 0.8016]]}, "structure_after_r2scan": {"lattice_angstrom": [[9.228, 5.328, 0.0], [-9.228, 5.328, 0.0], [0.0, 0.0, 44.612]], "sites_fractional": [["Si", 0.9994, 0.5001, 0.6149], ["Si", 0.1683, 0.8327, 0.6126], ["Si", 0.0081, 0.0011, 0.616], ["Si", 0.1724, 0.3405, 0.6157], ["Si", 0.3373, 0.6664, 0.6114], ["Si", 0.336, 0.1663, 0.6135], ["Si", 0.4977, 0.4995, 0.6145], ["Si", 0.671, 0.8326, 0.6141], ["Si", 0.4988, 0.9945, 0.6145], ["Si", 0.6681, 0.3338, 0.6143], ["Si", 0.833, 0.665, 0.6136], ["Si", 0.8372, 0.1664, 0.615], ["C", 0.1673, 0.6656, 0.6], ["C", 0.3351, 0.9995, 0.5995], ["C", 0.1698, 0.17, 0.6013], ["C", 0.335, 0.5002, 0.5986], ["C", 0.5051, 0.8339, 0.5994], ["C", 0.5017, 0.3336, 0.6008], ["C", 0.6671, 0.665, 0.6003], ["C", 0.8391, 0.0006, 0.6014], ["C", 0.6674, 0.1647, 0.6018], ["C", 0.8341, 0.4993, 0.5995], ["C", 0.0009, 0.8327, 0.6005], ["C", 0.0019, 0.3344, 0.6013], ["Si", 0.166, 0.6659, 0.5577], ["Si", 0.3338, 0.9999, 0.5576], ["Si", 0.1668, 0.1675, 0.5585], ["Si", 0.3335, 0.4996, 0.5573], ["Si", 0.5014, 0.8336, 0.5576], ["Si", 0.5002, 0.3335, 0.5581], ["Si", 0.6662, 0.666, 0.558], ["Si", 0.835, 0.0003, 0.5585], ["Si", 0.6666, 0.1661, 0.5585], ["Si", 0.8334, 0.4997, 0.5577], ["Si", 0.9999, 0.8334, 0.558], ["Si", 0.0005, 0.3337, 0.5585], ["C", 0.1667, 0.5, 0.5439], ["C", 0.3333, 0.8333, 0.5439], ["C", 0.1667, 1.0, 0.5439], ["C", 0.3333, 0.3333, 0.5439], ["C", 0.5, 0.6667, 0.5439], ["C", 0.5, 0.1667, 0.5439], ["C", 0.6667, 0.5, 0.5439], ["C", 0.8333, 0.8333, 0.5439], ["C", 0.6667, 1.0, 0.5439], ["C", 0.8333, 0.3333, 0.5439], ["C", 0.0, 0.6667, 0.5439], ["C", 0.0, 0.1667, 0.5439], ["Si", 0.1667, 0.5, 0.5014], ["Si", 0.3333, 0.8333, 0.5014], ["Si", 0.1667, 1.0, 0.5014], ["Si", 0.3333, 0.3333, 0.5014], ["Si", 0.5, 0.6667, 0.5014], ["Si", 0.5, 0.1667, 0.5014], ["Si", 0.6667, 0.5, 0.5014], ["Si", 0.8333, 0.8333, 0.5014], ["Si", 0.6667, 1.0, 0.5014], ["Si", 0.8333, 0.3333, 0.5014], ["Si", 0.0, 0.6667, 0.5014], ["Si", 0.0, 0.1667, 0.5014], ["C", 0.1667, 0.6667, 0.4873], ["C", 0.3333, 0.0, 0.4873], ["C", 0.1667, 0.1667, 0.4873], ["C", 0.3333, 0.5, 0.4873], ["C", 0.5, 0.8333, 0.4873], ["C", 0.5, 0.3333, 0.4873], ["C", 0.6667, 0.6667, 0.4873], ["C", 0.8333, 0.0, 0.4873], ["C", 0.6667, 0.1667, 0.4873], ["C", 0.8333, 0.5, 0.4873], ["C", 0.0, 0.8333, 0.4873], ["C", 0.0, 0.3333, 0.4873], ["Si", 0.1667, 0.6667, 0.445], ["Si", 0.3333, 0.0, 0.445], ["Si", 0.1667, 0.1667, 0.445], ["Si", 0.3333, 0.5, 0.445], ["Si", 0.5, 0.8333, 0.445], ["Si", 0.5, 0.3333, 0.445], ["Si", 0.6667, 0.6667, 0.445], ["Si", 0.8333, 0.0, 0.445], ["Si", 0.6667, 0.1667, 0.445], ["Si", 0.8333, 0.5, 0.445], ["Si", 0.0, 0.8333, 0.445], ["Si", 0.0, 0.3333, 0.445], ["C", 1.0, 0.5, 0.431], ["C", 0.1667, 0.8333, 0.431], ["C", 0.0, 0.0, 0.431], ["C", 0.1667, 0.3333, 0.431], ["C", 0.3333, 0.6667, 0.431], ["C", 0.3333, 0.1667, 0.431], ["C", 0.5, 0.5, 0.431], ["C", 0.6667, 0.8333, 0.431], ["C", 0.5, 1.0, 0.431], ["C", 0.6667, 0.3333, 0.431], ["C", 0.8333, 0.6667, 0.431], ["C", 0.8333, 0.1667, 0.431], ["Si", 1.0, 0.5, 0.3885], ["Si", 0.1667, 0.8333, 0.3885], ["Si", 0.0, 0.0, 0.3885], ["Si", 0.1667, 0.3333, 0.3885], ["Si", 0.3333, 0.6667, 0.3885], ["Si", 0.3333, 0.1667, 0.3885], ["Si", 0.5, 0.5, 0.3885], ["Si", 0.6667, 0.8333, 0.3885], ["Si", 0.5, 1.0, 0.3885], ["Si", 0.6667, 0.3333, 0.3885], ["Si", 0.8333, 0.6667, 0.3885], ["Si", 0.8333, 0.1667, 0.3885], ["C", 0.1667, 0.6667, 0.3744], ["C", 0.3333, 0.0, 0.3744], ["C", 0.1667, 0.1667, 0.3744], ["C", 0.3333, 0.5, 0.3744], ["C", 0.5, 0.8333, 0.3744], ["C", 0.5, 0.3333, 0.3744], ["C", 0.6667, 0.6667, 0.3744], ["C", 0.8333, 0.0, 0.3744], ["C", 0.6667, 0.1667, 0.3744], ["C", 0.8333, 0.5, 0.3744], ["C", 0.0, 0.8333, 0.3744], ["C", 0.0, 0.3333, 0.3744], ["H", 0.1667, 0.6667, 0.3504], ["H", 0.3333, 0.0, 0.3504], ["H", 0.1667, 0.1667, 0.3504], ["H", 0.3333, 0.5, 0.3504], ["H", 0.5, 0.8333, 0.3504], ["H", 0.5, 0.3333, 0.3504], ["H", 0.6667, 0.6667, 0.3504], ["H", 0.8333, 0.0, 0.3504], ["H", 0.6667, 0.1667, 0.3504], ["H", 0.8333, 0.5, 0.3504], ["H", 0.0, 0.8333, 0.3504], ["H", 0.0, 0.3333, 0.3504], ["Si", 0.9998, 0.5019, 0.9998], ["Si", 0.1651, 0.8314, 0.0003], ["Si", 0.9966, 0.9988, 0.9998], ["Si", 0.163, 0.3332, 0.0014], ["Si", 0.3289, 0.6667, 0.9999], ["Si", 0.3297, 0.1643, 0.0005], ["Si", 0.494, 0.4983, 0.0009], ["Si", 0.6652, 0.8359, 0.0005], ["Si", 0.4962, 0.9988, 0.0015], ["Si", 0.665, 0.3411, 0.9981], ["Si", 0.8313, 0.67, 0.999], ["Si", 0.831, 0.1668, 0.0005], ["C", 0.1634, 0.6654, 0.0147], ["C", 0.3308, 0.999, 0.0147], ["C", 0.1634, 0.1655, 0.0138], ["C", 0.3298, 0.5007, 0.0142], ["C", 0.4983, 0.8329, 0.0144], ["C", 0.4972, 0.3325, 0.014], ["C", 0.664, 0.6674, 0.0135], ["C", 0.8321, 0.0015, 0.0145], ["C", 0.6642, 0.1702, 0.0125], ["C", 0.8332, 0.5034, 0.0128], ["C", 0.9986, 0.8337, 0.0136], ["C", 0.996, 0.3342, 0.0146], ["Si", 0.1658, 0.666, 0.0565], ["Si", 0.3328, 0.9996, 0.0567], ["Si", 0.1658, 0.166, 0.0564], ["Si", 0.3326, 0.5003, 0.0565], ["Si", 0.4997, 0.8328, 0.0566], ["Si", 0.4997, 0.3328, 0.0563], ["Si", 0.6664, 0.6669, 0.0562], ["Si", 0.8333, 0.0003, 0.0566], ["Si", 0.6662, 0.1678, 0.0559], ["Si", 0.8336, 0.5009, 0.0559], ["Si", 0.9996, 0.833, 0.0561], ["Si", 0.9991, 0.3336, 0.0566], ["C", 0.1667, 0.5, 0.0704], ["C", 0.3333, 0.8333, 0.0704], ["C", 0.1667, 1.0, 0.0704], ["C", 0.3333, 0.3333, 0.0704], ["C", 0.5, 0.6667, 0.0704], ["C", 0.5, 0.1667, 0.0704], ["C", 0.6667, 0.5, 0.0704], ["C", 0.8333, 0.8333, 0.0704], ["C", 0.6667, 1.0, 0.0704], ["C", 0.8333, 0.3333, 0.0704], ["C", 0.0, 0.6667, 0.0704], ["C", 0.0, 0.1667, 0.0704], ["Si", 0.1667, 0.5, 0.1129], ["Si", 0.3333, 0.8333, 0.1129], ["Si", 0.1667, 1.0, 0.1129], ["Si", 0.3333, 0.3333, 0.1129], ["Si", 0.5, 0.6667, 0.1129], ["Si", 0.5, 0.1667, 0.1129], ["Si", 0.6667, 0.5, 0.1129], ["Si", 0.8333, 0.8333, 0.1129], ["Si", 0.6667, 1.0, 0.1129], ["Si", 0.8333, 0.3333, 0.1129], ["Si", 0.0, 0.6667, 0.1129], ["Si", 0.0, 0.1667, 0.1129], ["C", 0.1667, 0.6667, 0.127], ["C", 0.3333, 0.0, 0.127], ["C", 0.1667, 0.1667, 0.127], ["C", 0.3333, 0.5, 0.127], ["C", 0.5, 0.8333, 0.127], ["C", 0.5, 0.3333, 0.127], ["C", 0.6667, 0.6667, 0.127], ["C", 0.8333, 0.0, 0.127], ["C", 0.6667, 0.1667, 0.127], ["C", 0.8333, 0.5, 0.127], ["C", 0.0, 0.8333, 0.127], ["C", 0.0, 0.3333, 0.127], ["Si", 0.1667, 0.6667, 0.1693], ["Si", 0.3333, 0.0, 0.1693], ["Si", 0.1667, 0.1667, 0.1693], ["Si", 0.3333, 0.5, 0.1693], ["Si", 0.5, 0.8333, 0.1693], ["Si", 0.5, 0.3333, 0.1693], ["Si", 0.6667, 0.6667, 0.1693], ["Si", 0.8333, 0.0, 0.1693], ["Si", 0.6667, 0.1667, 0.1693], ["Si", 0.8333, 0.5, 0.1693], ["Si", 0.0, 0.8333, 0.1693], ["Si", 0.0, 0.3333, 0.1693], ["C", 1.0, 0.5, 0.1833], ["C", 0.1667, 0.8333, 0.1833], ["C", 0.0, 0.0, 0.1833], ["C", 0.1667, 0.3333, 0.1833], ["C", 0.3333, 0.6667, 0.1833], ["C", 0.3333, 0.1667, 0.1833], ["C", 0.5, 0.5, 0.1833], ["C", 0.6667, 0.8333, 0.1833], ["C", 0.5, 1.0, 0.1833], ["C", 0.6667, 0.3333, 0.1833], ["C", 0.8333, 0.6667, 0.1833], ["C", 0.8333, 0.1667, 0.1833], ["Si", 1.0, 0.5, 0.2258], ["Si", 0.1667, 0.8333, 0.2258], ["Si", 0.0, 0.0, 0.2258], ["Si", 0.1667, 0.3333, 0.2258], ["Si", 0.3333, 0.6667, 0.2258], ["Si", 0.3333, 0.1667, 0.2258], ["Si", 0.5, 0.5, 0.2258], ["Si", 0.6667, 0.8333, 0.2258], ["Si", 0.5, 1.0, 0.2258], ["Si", 0.6667, 0.3333, 0.2258], ["Si", 0.8333, 0.6667, 0.2258], ["Si", 0.8333, 0.1667, 0.2258], ["C", 0.1667, 0.6667, 0.2399], ["C", 0.3333, 0.0, 0.2399], ["C", 0.1667, 0.1667, 0.2399], ["C", 0.3333, 0.5, 0.2399], ["C", 0.5, 0.8333, 0.2399], ["C", 0.5, 0.3333, 0.2399], ["C", 0.6667, 0.6667, 0.2399], ["C", 0.8333, 0.0, 0.2399], ["C", 0.6667, 0.1667, 0.2399], ["C", 0.8333, 0.5, 0.2399], ["C", 0.0, 0.8333, 0.2399], ["C", 0.0, 0.3333, 0.2399], ["H", 0.1667, 0.6667, 0.2639], ["H", 0.3333, 0.0, 0.2639], ["H", 0.1667, 0.1667, 0.2639], ["H", 0.3333, 0.5, 0.2639], ["H", 0.5, 0.8333, 0.2639], ["H", 0.5, 0.3333, 0.2639], ["H", 0.6667, 0.6667, 0.2639], ["H", 0.8333, 0.0, 0.2639], ["H", 0.6667, 0.1667, 0.2639], ["H", 0.8333, 0.5, 0.2639], ["H", 0.0, 0.8333, 0.2639], ["H", 0.0, 0.3333, 0.2639], ["Ti", 0.9061, 0.945, 0.7356], ["O", 0.8303, 0.6531, 0.6506], ["O", 0.0908, 0.8094, 0.7929], ["O", 0.1776, 0.8395, 0.65], ["O", 0.2451, 0.7825, 0.8534], ["Si", 0.7157, 0.7785, 0.8301], ["Ti", 0.5901, 0.4622, 0.9363], ["O", 0.176, 0.8261, 0.964], ["O", 0.8004, 0.0025, 0.9127], ["O", 0.0323, 0.8731, 0.74], ["O", 0.6705, 0.3745, 0.9617], ["O", 0.5344, 0.9477, 0.8618], ["Ti", 0.9961, 0.3189, 0.9428], ["O", 0.6114, 0.1174, 0.9115], ["O", 0.7403, 0.8727, 0.7577], ["O", 0.8285, 0.767, 0.8077], ["Ti", 0.8263, 0.1367, 0.6915], ["O", 0.6679, 0.9635, 0.6978], ["O", 0.8154, 0.8385, 0.7024], ["O", 0.5235, 0.2447, 0.7345], ["O", 0.5842, 0.7768, 0.8113], ["O", 0.2408, 0.1358, 0.7102], ["O", 0.6785, 0.3487, 0.6512], ["O", 0.4679, 0.3105, 0.9149], ["O", 0.1966, 0.3307, 0.8107], ["Ti", 0.2439, 0.5916, 0.7362], ["O", 0.1925, 0.3718, 0.6517], ["O", 0.6286, 0.6492, 0.9178], ["O", 0.1439, 0.3295, 0.9652], ["O", 0.7921, 0.9354, 0.8461], ["O", 0.29, 0.9344, 0.6985], ["Si", 0.0755, 0.663, 0.8565], ["Ti", 0.151, 0.2783, 0.7382], ["Ti", 0.1999, 0.0217, 0.6744], ["O", 0.7966, 0.2695, 0.7096], ["Ti", 0.8975, 0.3911, 0.8068], ["O", 0.7914, 0.5119, 0.7106], ["Ti", 0.5573, 0.2962, 0.8275], ["O", 0.0473, 0.6215, 0.8925], ["O", 0.9748, 0.1328, 0.714], ["Si", 0.9985, 0.8392, 0.8177], ["O", 0.4765, 0.9659, 0.6508], ["Si", 0.4507, 0.0177, 0.7791], ["O", 0.0325, 0.1761, 0.8612], ["O", 0.3195, 0.15, 0.9642], ["Si", 0.7407, 0.6664, 0.8913], ["O", 0.826, 0.6814, 0.9614], ["O", 0.1714, 0.7132, 0.7485], ["Si", 0.141, 0.8387, 0.7583], ["Si", 0.6667, 0.8145, 0.6861], ["Si", 0.5983, 0.1116, 0.8753], ["O", 0.4901, 0.9837, 0.9643], ["Ti", 0.0341, 0.1588, 0.8073], ["O", 0.7575, 0.5257, 0.9018], ["Ti", 0.8256, 0.5025, 0.6699], ["O", 0.7475, 0.3903, 0.8263], ["O", 0.8984, 0.2233, 0.809], ["O", 0.264, 0.426, 0.7114], ["O", 0.0657, 0.0109, 0.8213], ["Si", 0.1553, 0.2487, 0.8875], ["O", 0.3353, 0.1513, 0.6505], ["Ti", 0.3478, 0.5259, 0.6744], ["O", 0.3406, 0.6698, 0.6479], ["Ti", 0.4071, 0.802, 0.8379], ["O", 0.0008, 0.4935, 0.9617], ["Ti", 0.7291, 0.3566, 0.7342], ["O", 0.8459, 0.1665, 0.6518], ["O", 0.321, 0.6784, 0.9638], ["O", 0.4854, 0.8368, 0.9193], ["O", 0.6793, 0.6643, 0.858], ["O", 0.034, 0.532, 0.8327], ["Ti", 0.346, 0.4432, 0.8351], ["O", 0.2603, 0.6557, 0.6978], ["O", 0.7675, 0.1858, 0.8646], ["O", 0.992, 0.7509, 0.8479], ["O", 0.832, 0.1674, 0.9631], ["O", 0.9776, 0.9795, 0.9629], ["O", 0.3626, 0.616, 0.8432], ["O", 0.018, 0.1104, 0.7676], ["O", 0.478, 0.4982, 0.6507], ["O", 0.5131, 0.189, 0.862], ["Ti", 0.8443, 0.0742, 0.8735], ["O", 0.0402, 0.0012, 0.6526], ["Ti", 0.8307, 0.8454, 0.9398], ["O", 0.4191, 0.6793, 0.7551], ["O", 0.5202, 0.6725, 0.6949], ["Ti", 0.3199, 0.1275, 0.9241], ["O", 0.8865, 0.8119, 0.9026], ["O", 0.4851, 0.4876, 0.9647], ["O", 0.3149, 0.9614, 0.9145], ["O", 0.8736, 0.3562, 0.9158], ["O", 0.6852, 0.8334, 0.6502], ["Si", 0.3516, 0.1732, 0.7383], ["Ti", 0.9152, 0.5278, 0.9222], ["O", 0.5001, 0.1631, 0.7974], ["O", 0.9831, 0.505, 0.6519], ["O", 0.303, 0.2674, 0.7581], ["Ti", 0.5676, 0.8364, 0.7714], ["O", 0.5718, 0.0086, 0.7592], ["O", 0.116, 0.4127, 0.755], ["O", 0.6794, 0.8539, 0.9634], ["O", 0.3053, 0.3589, 0.8714], ["O", 0.0921, 0.3259, 0.9087], ["O", 0.1667, 0.1246, 0.9058], ["Ti", 0.3299, 0.833, 0.9411], ["O", 0.8341, 0.4056, 0.7687], ["Ti", 0.3233, 0.8267, 0.6734], ["Ti", 0.6352, 0.9876, 0.9342], ["O", 0.3079, 0.0051, 0.7582], ["O", 0.4979, 0.4261, 0.8221], ["O", 0.3989, 0.8729, 0.7992]]}, "definitions": "The barrier for holes is the channel's valence edge less the insulator's, and that for electrons is the insulator's conduction edge less the channel's. By our own rule, the glass's valence edge passes over one filled level for every 20 anions, which in oxides usually puts it 0.2 to 0.7 eV under the highest, and with nitrogen can put it further. Its conduction edge passes over up to as many empty levels that are spread over fewer than ten atoms.", "run_times": ["r²SCAN and HSE06 on the channel's crystal (8 atoms): 8 s on 16 vCPUs (Intel Xeon).", "melt, quench and vibrations of the glass with PET-MAD, 6 runs (108 atoms): 1,566 to 6,342 s each on 4 vCPUs (AMD EPYC, Intel Xeon).", "r²SCAN relaxation of the glass in the DFT code, 6 runs (108 atoms): 240 to 844 s each on 16 vCPUs (AMD EPYC, Intel Xeon).", "levels of the glass in the DFT code, once with HSE06 and twice with dielectric-dependent PBE0, 6 runs (108 atoms): 323 to 597 s each on 16 vCPUs (AMD EPYC, Intel Xeon).", "melt and quench of the insulator on the channel with PET-MAD, 10 runs (279 atoms): 758 to 2,045 s each on 16 vCPUs (AMD EPYC, Intel Xeon).", "r²SCAN relaxation of the stack in the DFT code, 10 runs (375 atoms): 203 to 342 s each on 16 vCPUs (AMD EPYC, Intel Xeon)."]}